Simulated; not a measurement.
{"formula": "Ba2Zn2ClF7", "space_group": "P2_1/m", "property": "infrared spectrum", "method": {"name": "r²SCAN, from the harmonic vibrations at Γ and the Born charges", "program": "dft", "known_error": "In our tests of r²SCAN on 200 measured infrared and Raman lines of 41 crystals, half of the frequencies were within 1.6% and nine in ten within 7%, soft ones worst, but no intensity was compared with a measurement."}, "notes": ["By symmetry, the optical modes are 21Ag + 15Bg, seen in Raman spectra alone; and 14Au + 19Bu, seen in infrared spectra alone.", "Only a few kinds of bond are examined in naming a mode's motion, so it may also stretch others.", "The lines are at their harmonic, transverse frequencies. Stability away from Γ wasn't calculated. Intensities are areas, averaged over directions and for a mole of the formula as it's written. A relative one has the largest as 100, and is null where symmetry forbids the line. Brackets give the direction of the field that is absorbed. Only the main shares of the kinetic energy are given.", "The remaining notes are on the crystal's structure and ground state.", "The gap of a halide in r²SCAN is typically 25 to 35% too narrow, by our tests."], "caution": "Some of these results are doubtful; see the notes after them.", "values": {"infrared_active_lines": 33, "strongest_line_cm-1": 113, "its_intensity_km_per_mol": 284, "total_intensity_km_per_mol": 2657, "highest_polar_longitudinal_frequency_cm-1": 503, "lines": [{"frequency_cm-1": 28, "symmetry": "Bg", "relative_intensity": null, "raman_active": true, "kinetic_energy": "F 88%"}, {"frequency_cm-1": 33, "symmetry": "Au (∥ b)", "relative_intensity": 9, "raman_active": false, "kinetic_energy": "F 85%"}, {"frequency_cm-1": 54, "symmetry": "Ag", "relative_intensity": null, "raman_active": true, "kinetic_energy": "Ba 63%, Zn 25%"}, {"frequency_cm-1": 65, "symmetry": "Bu (⊥ b)", "relative_intensity": 4, "raman_active": false, "kinetic_energy": "Ba 90%"}, {"frequency_cm-1": 68, "symmetry": "Ag", "relative_intensity": null, "raman_active": true, "kinetic_energy": "Ba 65%, Zn 24%"}, {"frequency_cm-1": 80, "symmetry": "Bg", "relative_intensity": null, "raman_active": true, "kinetic_energy": "Ba 85%"}, {"frequency_cm-1": 83, "symmetry": "Ag", "relative_intensity": null, "raman_active": true, "kinetic_energy": "Ba 74%"}, {"frequency_cm-1": 83, "symmetry": "Au (∥ b)", "relative_intensity": 6, "raman_active": false, "kinetic_energy": "Ba 91%"}, {"frequency_cm-1": 89, "symmetry": "Bu (⊥ b)", "relative_intensity": 25, "raman_active": false, "kinetic_energy": "Ba 43%, F 28%, Zn 25%"}, {"frequency_cm-1": 94, "symmetry": "Bg", "relative_intensity": null, "raman_active": true, "kinetic_energy": "Ba 73%, F 16%"}, {"frequency_cm-1": 98, "symmetry": "Bu (⊥ b)", "relative_intensity": 37, "raman_active": false, "kinetic_energy": "Ba 41%, Zn 33%, F 26%"}, {"frequency_cm-1": 101, "symmetry": "Ag", "relative_intensity": null, "raman_active": true, "kinetic_energy": "Ba 48%, Zn 41%"}, {"frequency_cm-1": 104, "symmetry": "Ag", "relative_intensity": null, "raman_active": true, "kinetic_energy": "Zn 43%, Ba 33%, F 20%"}, {"frequency_cm-1": 110, "symmetry": "Ag", "relative_intensity": null, "raman_active": true, "kinetic_energy": "Ba 54%, F 25%"}, {"frequency_cm-1": 113, "symmetry": "Bu (⊥ b)", "relative_intensity": 100, "raman_active": false, "kinetic_energy": "Ba 34%, Cl 27%, F 21%"}, {"frequency_cm-1": 121, "symmetry": "Au (∥ b)", "relative_intensity": 0, "raman_active": false, "kinetic_energy": "Cl 68%, F 25%"}, {"frequency_cm-1": 124, "symmetry": "Ag", "relative_intensity": null, "raman_active": true, "kinetic_energy": "F 46%, Ba 24%, Zn 18%"}, {"frequency_cm-1": 125, "symmetry": "Bu (⊥ b)", "relative_intensity": 9, "raman_active": false, "kinetic_energy": "Cl 72%"}, {"frequency_cm-1": 126, "symmetry": "Bg", "relative_intensity": null, "raman_active": true, "kinetic_energy": "F 51%, Zn 41%"}, {"frequency_cm-1": 130, "symmetry": "Au (∥ b)", "relative_intensity": 47, "raman_active": false, "kinetic_energy": "F 43%, Ba 34%"}, {"frequency_cm-1": 134, "symmetry": "Au (∥ b)", "relative_intensity": 2, "raman_active": false, "kinetic_energy": "F 83%"}, {"frequency_cm-1": 135, "symmetry": "Bu (⊥ b)", "relative_intensity": 15, "raman_active": false, "kinetic_energy": "Ba 59%, F 19%, Zn 16%"}, {"frequency_cm-1": 137, "symmetry": "Bg", "relative_intensity": null, "raman_active": true, "kinetic_energy": "F 90%"}, {"frequency_cm-1": 140, "symmetry": "Ag", "relative_intensity": null, "raman_active": true, "kinetic_energy": "Cl 58%, Zn 28%"}, {"frequency_cm-1": 148, "symmetry": "Bg", "relative_intensity": null, "raman_active": true, "kinetic_energy": "F 63%, Ba 21%"}, {"frequency_cm-1": 157, "symmetry": "Ag", "relative_intensity": null, "raman_active": true, "kinetic_energy": "Cl 72%, F 19%"}, {"frequency_cm-1": 161, "symmetry": "Au (∥ b)", "relative_intensity": 3, "raman_active": false, "kinetic_energy": "F 92%"}, {"frequency_cm-1": 163, "symmetry": "Bu (⊥ b)", "relative_intensity": 26, "raman_active": false, "kinetic_energy": "Zn 35%, F 33%, Cl 21%"}, {"frequency_cm-1": 167, "symmetry": "Bu (⊥ b)", "relative_intensity": 12, "raman_active": false, "kinetic_energy": "Zn 52%, F 41%"}, {"frequency_cm-1": 168, "symmetry": "Au (∥ b)", "relative_intensity": 0, "raman_active": false, "kinetic_energy": "F 82%"}, {"frequency_cm-1": 183, "symmetry": "Ag", "relative_intensity": null, "raman_active": true, "kinetic_energy": "Zn 49%, F 31%"}, {"frequency_cm-1": 184, "symmetry": "Bg", "relative_intensity": null, "raman_active": true, "kinetic_energy": "F 78%"}, {"frequency_cm-1": 188, "symmetry": "Bu (⊥ b)", "relative_intensity": 43, "raman_active": false, "kinetic_energy": "F 58%, Zn 41%"}, {"frequency_cm-1": 188, "symmetry": "Bg", "relative_intensity": null, "raman_active": true, "kinetic_energy": "Cl 68%, F 32%"}, {"frequency_cm-1": 196, "symmetry": "Au (∥ b)", "relative_intensity": 56, "raman_active": false, "kinetic_energy": "F 76%, Zn 19%"}, {"frequency_cm-1": 200, "symmetry": "Ag", "relative_intensity": null, "raman_active": true, "kinetic_energy": "F 57%, Zn 26%"}, {"frequency_cm-1": 209, "symmetry": "Bu (⊥ b)", "relative_intensity": 81, "raman_active": false, "kinetic_energy": "F 81%"}, {"frequency_cm-1": 212, "symmetry": "Ag", "relative_intensity": null, "raman_active": true, "kinetic_energy": "F 46%, Zn 42%"}, {"frequency_cm-1": 214, "symmetry": "Bg", "relative_intensity": null, "raman_active": true, "kinetic_energy": "F 81%, Zn 16%"}, {"frequency_cm-1": 216, "symmetry": "Au (∥ b)", "relative_intensity": 57, "raman_active": false, "kinetic_energy": "F 83%, Zn 16%"}, {"frequency_cm-1": 219, "symmetry": "Bu (⊥ b)", "relative_intensity": 39, "raman_active": false, "kinetic_energy": "F 64%, Zn 30%"}, {"frequency_cm-1": 221, "symmetry": "Au (∥ b)", "relative_intensity": 1, "raman_active": false, "kinetic_energy": "F 70%, Zn 30%"}, {"frequency_cm-1": 227, "symmetry": "Bg", "relative_intensity": null, "raman_active": true, "kinetic_energy": "F 65%, Zn 18%, Cl 17%"}, {"frequency_cm-1": 240, "symmetry": "Au (∥ b)", "relative_intensity": 14, "raman_active": false, "kinetic_energy": "F 85%"}, {"frequency_cm-1": 241, "symmetry": "Bu (⊥ b)", "relative_intensity": 24, "raman_active": false, "kinetic_energy": "F 46%, Zn 39%"}, {"frequency_cm-1": 241, "symmetry": "Ag", "relative_intensity": null, "raman_active": true, "kinetic_energy": "F 96%"}, {"frequency_cm-1": 242, "symmetry": "Bg", "relative_intensity": null, "raman_active": true, "kinetic_energy": "F 89%"}, {"frequency_cm-1": 245, "symmetry": "Ag", "relative_intensity": null, "raman_active": true, "kinetic_energy": "F 87%"}, {"frequency_cm-1": 252, "symmetry": "Bu (⊥ b)", "relative_intensity": 30, "raman_active": false, "kinetic_energy": "F 72%, Cl 23%"}, {"frequency_cm-1": 259, "symmetry": "Bg", "relative_intensity": null, "raman_active": true, "kinetic_energy": "F 85%"}, {"frequency_cm-1": 263, "symmetry": "Ag", "relative_intensity": null, "raman_active": true, "kinetic_energy": "F 92%"}, {"frequency_cm-1": 265, "symmetry": "Au (∥ b)", "relative_intensity": 27, "raman_active": false, "kinetic_energy": "F 91%", "motion": "stretches Zn–F"}, {"frequency_cm-1": 282, "symmetry": "Ag", "relative_intensity": null, "raman_active": true, "kinetic_energy": "F 81%, Zn 17%"}, {"frequency_cm-1": 283, "symmetry": "Bg", "relative_intensity": null, "raman_active": true, "kinetic_energy": "F 97%", "motion": "stretches Zn–F"}, {"frequency_cm-1": 289, "symmetry": "Bu (⊥ b)", "relative_intensity": 59, "raman_active": false, "kinetic_energy": "F 94%"}, {"frequency_cm-1": 298, "symmetry": "Bu (⊥ b)", "relative_intensity": 11, "raman_active": false, "kinetic_energy": "F 89%"}, {"frequency_cm-1": 309, "symmetry": "Ag", "relative_intensity": null, "raman_active": true, "kinetic_energy": "F 85%"}, {"frequency_cm-1": 334, "symmetry": "Au (∥ b)", "relative_intensity": 0, "raman_active": false, "kinetic_energy": "F 73%, Zn 27%", "motion": "stretches Zn–F"}, {"frequency_cm-1": 341, "symmetry": "Bg", "relative_intensity": null, "raman_active": true, "kinetic_energy": "F 71%, Zn 28%", "motion": "stretches Zn–F"}, {"frequency_cm-1": 347, "symmetry": "Bu (⊥ b)", "relative_intensity": 32, "raman_active": false, "kinetic_energy": "F 83%", "motion": "stretches Zn–F"}, {"frequency_cm-1": 347, "symmetry": "Ag", "relative_intensity": null, "raman_active": true, "kinetic_energy": "F 89%", "motion": "stretches Zn–F"}, {"frequency_cm-1": 396, "symmetry": "Bu (⊥ b)", "relative_intensity": 41, "raman_active": false, "kinetic_energy": "F 90%", "motion": "stretches Zn–F"}, {"frequency_cm-1": 397, "symmetry": "Ag", "relative_intensity": null, "raman_active": true, "kinetic_energy": "F 87%", "motion": "stretches Zn–F"}, {"frequency_cm-1": 414, "symmetry": "Bg", "relative_intensity": null, "raman_active": true, "kinetic_energy": "F 86%", "motion": "stretches Zn–F"}, {"frequency_cm-1": 415, "symmetry": "Ag", "relative_intensity": null, "raman_active": true, "kinetic_energy": "F 84%, Zn 15%", "motion": "stretches Zn–F"}, {"frequency_cm-1": 416, "symmetry": "Au (∥ b)", "relative_intensity": 95, "raman_active": false, "kinetic_energy": "F 87%", "motion": "stretches Zn–F"}, {"frequency_cm-1": 443, "symmetry": "Bu (⊥ b)", "relative_intensity": 12, "raman_active": false, "kinetic_energy": "F 93%", "motion": "stretches Zn–F"}, {"frequency_cm-1": 492, "symmetry": "Bu (⊥ b)", "relative_intensity": 20, "raman_active": false, "kinetic_energy": "F 97%", "motion": "stretches Zn–F"}, {"frequency_cm-1": 498, "symmetry": "Ag", "relative_intensity": null, "raman_active": true, "kinetic_energy": "F 96%", "motion": "stretches Zn–F"}]}, "structure": {"cell": {"a": 7.668, "b": 5.797, "c": 8.923, "beta": 106.9}, "sites": [["Ba", "2e", 0.1662, 0.25, 0.4107], ["Ba", "2e", 0.2017, 0.25, 0.9267], ["Zn", "2e", 0.6724, 0.25, 0.2662], ["Zn", "2e", 0.6851, 0.25, 0.8281], ["Cl", "2e", 0.62, 0.25, 0.5311], ["F", "2e", 0.7544, 0.25, 0.0678], ["F", "4f", 0.1271, 0.5075, 0.1587], ["F", "4f", 0.1396, 0.5014, 0.6549], ["F", "4f", 0.493, 0.0024, 0.1702]], "relaxed_in": "r²SCAN", "starting_structure": "a measured one from the Crystallography Open Database"}, "ground_state": {"method": "r²SCAN", "program": "dft", "energy_above_hull_meV_per_atom": 0, "magnetic_order": "none"}, "notes_on_the_results": {"notes": ["The second strongest line, at 416 cm⁻¹, is 95% as strong as the strongest, so a small error could make them change places.", "The Born charges, as means over directions and each element's atoms, are 2.68 for Ba, 2.30 for Zn, −1.13 for Cl and −1.26 for F. A line's dipole needn't follow from the mean Born charges, since their principal values run from −1.75 to −0.85 for F.", "The lowest vibration at Γ, at 28 cm⁻¹, is too near zero to tell whether the crystal would distort."]}, "run_times": {"this_property": ["r²SCAN DFPT Γ-point phonons, permittivity and Born charges with their ground state (24 atoms, 24 k-points, further k-points of its own for the field's response): 93 s on 16 vCPUs (Intel Xeon)."]}}